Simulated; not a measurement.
{"material": "amorphous Ta₁O₁.₈₂N₀.₄₅ on 4H-SiC", "family": "amorphous insulators on GaN and silicon carbide", "design": {"channel": "4H-SiC", "host": "Ta", "guest": null, "share": 0.2, "nitrogen": 0.2}, "what": "one periodic stack of amorphous Ta₁O₁.₈₂N₀.₄₅ and 4H-SiC(0001), with two interfaces", "formula": "Ta29C120H24N15O62Si120", "method": "Quenched from the melt with the learned potential PET-MAD, and partly relaxed in r²SCAN with the channel's inner planes held. The barriers use this stack's line-up, HSE06 edges for the channel, and dielectric-dependent PBE0 edges for the vibrating glass. The channel is two mirrored halves, whose backs are capped with hydrogen and face each other across a gap.", "check_against_measurements": {"summary": "Barriers for holes were compared with 18 photoemission values from three groups, mostly of simple oxides on GaN. A change of insulator within one group's values was 0.63 eV off, against 1.03 eV for predicting no change, but among the metal oxides alone it was hardly better than predicting no change. Barriers for electrons failed the same check (1.6 eV off, no better than no change), and oxynitrides, the interface's own dipole and the other properties are unchecked.", "properties": {"barrier for holes": {"bar": "missed, with an error in a change of 0.63 eV, where 0.5 was allowed and predicting no change gives 1.03", "least_change_taken_as_resolved": "0.65 eV"}}, "failed": {"barrier for electrons": "an error in a change of 1.63 eV, against a bar of 0.50 and 1.60 for predicting no change"}}, "known_limit": "Against 12 measured cases on GaN and SiC, ten of this method's conduction edges were within about 0.8 eV, as often high as low. MgO's was about 3 eV too low, and that of an oxide of Al and Ti 1.5 eV too high. So a change in the barrier for electrons between insulators was no better than predicting none.", "caveats": ["By our own rule, a cell is partly crystallised if its cations' strongest Bragg peak is over half a perfect crystal's. Glassy ones have 0.15 to 0.4 of it, and some lie between.", "The hybrid's gaps of these glasses can miss those of real films by about 2 eV either way. Silica's is 9.9 eV against a measured 8.9 (Afanas'ev and Stesmans, 2000), and MgO's barriers on GaN are 2.3 eV for holes and 0.1 for electrons, against a measured 1.2 and 2.8 (Supardan and colleagues, 2019)."], "quench_ps": 13.8, "partly_crystallised": false, "strongest_bragg_peak_of_the_cations": 0.25, "barriers_ev": {"electrons": -0.29, "holes": 1.328}, "r2scan_gap_at_one_k_point_ev": 2.165, "largest_force_left_ev_angstrom": 0.094, "structure_from_learned_potential": {"lattice_angstrom": [[9.228, 5.328, 0.0], [-9.228, 5.328, 0.0], [0.0, 0.0, 45.728]], "sites_fractional": [["Si", 0.9987, 0.5018, 0.6007], ["Si", 0.1647, 0.8347, 0.5974], ["Si", 0.9971, 0.0007, 0.5982], ["Si", 0.1655, 0.3345, 0.6002], ["Si", 0.3273, 0.6704, 0.6002], ["Si", 0.3316, 0.1698, 0.5995], ["Si", 0.4971, 0.5002, 0.6002], ["Si", 0.6651, 0.8396, 0.5985], ["Si", 0.5001, 0.0073, 0.6017], ["Si", 0.6647, 0.3391, 0.5999], ["Si", 0.8327, 0.6681, 0.5995], ["Si", 0.8338, 0.1709, 0.5983], ["C", 0.1626, 0.6668, 0.5847], ["C", 0.3327, 0.0034, 0.586], ["C", 0.1646, 0.1683, 0.5856], ["C", 0.3321, 0.5032, 0.5869], ["C", 0.4968, 0.8372, 0.5867], ["C", 0.4981, 0.3356, 0.5853], ["C", 0.6641, 0.6685, 0.5862], ["C", 0.8322, 0.0038, 0.5846], ["C", 0.6666, 0.1719, 0.5862], ["C", 0.8329, 0.5022, 0.586], ["C", 0.9975, 0.8342, 0.5849], ["C", 0.0013, 0.3372, 0.5858], ["Si", 0.1657, 0.6661, 0.5441], ["Si", 0.3337, 0.0009, 0.5446], ["Si", 0.1663, 0.1671, 0.5444], ["Si", 0.3332, 0.5006, 0.5449], ["Si", 0.4991, 0.8342, 0.5449], ["Si", 0.4998, 0.3337, 0.5443], ["Si", 0.6659, 0.6665, 0.5446], ["Si", 0.8331, 0.0008, 0.5439], ["Si", 0.6663, 0.1675, 0.5447], ["Si", 0.8335, 0.5004, 0.5446], ["Si", 0.9993, 0.8331, 0.544], ["Si", 0.0006, 0.3344, 0.5445], ["C", 0.1667, 0.5, 0.5306], ["C", 0.3333, 0.8333, 0.5306], ["C", 0.1667, 1.0, 0.5306], ["C", 0.3333, 0.3333, 0.5306], ["C", 0.5, 0.6667, 0.5306], ["C", 0.5, 0.1667, 0.5306], ["C", 0.6667, 0.5, 0.5306], ["C", 0.8333, 0.8333, 0.5306], ["C", 0.6667, 1.0, 0.5306], ["C", 0.8333, 0.3333, 0.5306], ["C", 0.0, 0.6667, 0.5306], ["C", 0.0, 0.1667, 0.5306], ["Si", 0.1667, 0.5, 0.4892], ["Si", 0.3333, 0.8333, 0.4892], ["Si", 0.1667, 1.0, 0.4892], ["Si", 0.3333, 0.3333, 0.4892], ["Si", 0.5, 0.6667, 0.4892], ["Si", 0.5, 0.1667, 0.4892], ["Si", 0.6667, 0.5, 0.4892], ["Si", 0.8333, 0.8333, 0.4892], ["Si", 0.6667, 1.0, 0.4892], ["Si", 0.8333, 0.3333, 0.4892], ["Si", 0.0, 0.6667, 0.4892], ["Si", 0.0, 0.1667, 0.4892], ["C", 0.1667, 0.6667, 0.4754], ["C", 0.3333, 0.0, 0.4754], ["C", 0.1667, 0.1667, 0.4754], ["C", 0.3333, 0.5, 0.4754], ["C", 0.5, 0.8333, 0.4754], ["C", 0.5, 0.3333, 0.4754], ["C", 0.6667, 0.6667, 0.4754], ["C", 0.8333, 0.0, 0.4754], ["C", 0.6667, 0.1667, 0.4754], ["C", 0.8333, 0.5, 0.4754], ["C", 0.0, 0.8333, 0.4754], ["C", 0.0, 0.3333, 0.4754], ["Si", 0.1667, 0.6667, 0.4341], ["Si", 0.3333, 0.0, 0.4341], ["Si", 0.1667, 0.1667, 0.4341], ["Si", 0.3333, 0.5, 0.4341], ["Si", 0.5, 0.8333, 0.4341], ["Si", 0.5, 0.3333, 0.4341], ["Si", 0.6667, 0.6667, 0.4341], ["Si", 0.8333, 0.0, 0.4341], ["Si", 0.6667, 0.1667, 0.4341], ["Si", 0.8333, 0.5, 0.4341], ["Si", 0.0, 0.8333, 0.4341], ["Si", 0.0, 0.3333, 0.4341], ["C", 1.0, 0.5, 0.4205], ["C", 0.1667, 0.8333, 0.4205], ["C", 0.0, 0.0, 0.4205], ["C", 0.1667, 0.3333, 0.4205], ["C", 0.3333, 0.6667, 0.4205], ["C", 0.3333, 0.1667, 0.4205], ["C", 0.5, 0.5, 0.4205], ["C", 0.6667, 0.8333, 0.4205], ["C", 0.5, 1.0, 0.4205], ["C", 0.6667, 0.3333, 0.4205], ["C", 0.8333, 0.6667, 0.4205], ["C", 0.8333, 0.1667, 0.4205], ["Si", 1.0, 0.5, 0.379], ["Si", 0.1667, 0.8333, 0.379], ["Si", 0.0, 0.0, 0.379], ["Si", 0.1667, 0.3333, 0.379], ["Si", 0.3333, 0.6667, 0.379], ["Si", 0.3333, 0.1667, 0.379], ["Si", 0.5, 0.5, 0.379], ["Si", 0.6667, 0.8333, 0.379], ["Si", 0.5, 1.0, 0.379], ["Si", 0.6667, 0.3333, 0.379], ["Si", 0.8333, 0.6667, 0.379], ["Si", 0.8333, 0.1667, 0.379], ["C", 0.1667, 0.6667, 0.3652], ["C", 0.3333, 0.0, 0.3652], ["C", 0.1667, 0.1667, 0.3652], ["C", 0.3333, 0.5, 0.3652], ["C", 0.5, 0.8333, 0.3652], ["C", 0.5, 0.3333, 0.3652], ["C", 0.6667, 0.6667, 0.3652], ["C", 0.8333, 0.0, 0.3652], ["C", 0.6667, 0.1667, 0.3652], ["C", 0.8333, 0.5, 0.3652], ["C", 0.0, 0.8333, 0.3652], ["C", 0.0, 0.3333, 0.3652], ["H", 0.1667, 0.6667, 0.3418], ["H", 0.3333, 0.0, 0.3418], ["H", 0.1667, 0.1667, 0.3418], ["H", 0.3333, 0.5, 0.3418], ["H", 0.5, 0.8333, 0.3418], ["H", 0.5, 0.3333, 0.3418], ["H", 0.6667, 0.6667, 0.3418], ["H", 0.8333, 0.0, 0.3418], ["H", 0.6667, 0.1667, 0.3418], ["H", 0.8333, 0.5, 0.3418], ["H", 0.0, 0.8333, 0.3418], ["H", 0.0, 0.3333, 0.3418], ["Si", 0.0011, 0.5021, 0.0005], ["Si", 0.1683, 0.8384, 0.999], ["Si", 0.0012, 0.0032, 0.9974], ["Si", 0.1658, 0.3306, 0.999], ["Si", 0.3335, 0.6692, 0.0], ["Si", 0.3357, 0.169, 0.0005], ["Si", 0.4987, 0.5022, 0.0018], ["Si", 0.6638, 0.8353, 0.9997], ["Si", 0.4988, 0.9996, 0.9993], ["Si", 0.6632, 0.3356, 0.9998], ["Si", 0.8368, 0.6713, 0.0001], ["Si", 0.8305, 0.1678, 0.0006], ["C", 0.1662, 0.67, 0.0129], ["C", 0.334, 0.0017, 0.0135], ["C", 0.1669, 0.1661, 0.0131], ["C", 0.3293, 0.5003, 0.0136], ["C", 0.4993, 0.8348, 0.0144], ["C", 0.4991, 0.3342, 0.0151], ["C", 0.6689, 0.6706, 0.0134], ["C", 0.8341, 0.0018, 0.0124], ["C", 0.6646, 0.1681, 0.0133], ["C", 0.8331, 0.5016, 0.0131], ["C", 0.0021, 0.8381, 0.0133], ["C", 1.0, 0.334, 0.0134], ["Si", 0.1666, 0.6676, 0.0547], ["Si", 0.3334, 0.0002, 0.0549], ["Si", 0.1666, 0.1662, 0.0547], ["Si", 0.3321, 0.4998, 0.0549], ["Si", 0.4999, 0.8337, 0.0551], ["Si", 0.4997, 0.3329, 0.0555], ["Si", 0.6674, 0.6677, 0.0549], ["Si", 0.8338, 0.0002, 0.0545], ["Si", 0.6659, 0.1667, 0.0548], ["Si", 0.8331, 0.5002, 0.0548], ["Si", 0.0007, 0.8348, 0.0546], ["Si", 0.0003, 0.3335, 0.0549], ["C", 0.1667, 0.5, 0.0687], ["C", 0.3333, 0.8333, 0.0687], ["C", 0.1667, 1.0, 0.0687], ["C", 0.3333, 0.3333, 0.0687], ["C", 0.5, 0.6667, 0.0687], ["C", 0.5, 0.1667, 0.0687], ["C", 0.6667, 0.5, 0.0687], ["C", 0.8333, 0.8333, 0.0687], ["C", 0.6667, 1.0, 0.0687], ["C", 0.8333, 0.3333, 0.0687], ["C", 0.0, 0.6667, 0.0687], ["C", 0.0, 0.1667, 0.0687], ["Si", 0.1667, 0.5, 0.1101], ["Si", 0.3333, 0.8333, 0.1101], ["Si", 0.1667, 1.0, 0.1101], ["Si", 0.3333, 0.3333, 0.1101], ["Si", 0.5, 0.6667, 0.1101], ["Si", 0.5, 0.1667, 0.1101], ["Si", 0.6667, 0.5, 0.1101], ["Si", 0.8333, 0.8333, 0.1101], ["Si", 0.6667, 1.0, 0.1101], ["Si", 0.8333, 0.3333, 0.1101], ["Si", 0.0, 0.6667, 0.1101], ["Si", 0.0, 0.1667, 0.1101], ["C", 0.1667, 0.6667, 0.1239], ["C", 0.3333, 0.0, 0.1239], ["C", 0.1667, 0.1667, 0.1239], ["C", 0.3333, 0.5, 0.1239], ["C", 0.5, 0.8333, 0.1239], ["C", 0.5, 0.3333, 0.1239], ["C", 0.6667, 0.6667, 0.1239], ["C", 0.8333, 0.0, 0.1239], ["C", 0.6667, 0.1667, 0.1239], ["C", 0.8333, 0.5, 0.1239], ["C", 0.0, 0.8333, 0.1239], ["C", 0.0, 0.3333, 0.1239], ["Si", 0.1667, 0.6667, 0.1652], ["Si", 0.3333, 0.0, 0.1652], ["Si", 0.1667, 0.1667, 0.1652], ["Si", 0.3333, 0.5, 0.1652], ["Si", 0.5, 0.8333, 0.1652], ["Si", 0.5, 0.3333, 0.1652], ["Si", 0.6667, 0.6667, 0.1652], ["Si", 0.8333, 0.0, 0.1652], ["Si", 0.6667, 0.1667, 0.1652], ["Si", 0.8333, 0.5, 0.1652], ["Si", 0.0, 0.8333, 0.1652], ["Si", 0.0, 0.3333, 0.1652], ["C", 1.0, 0.5, 0.1788], ["C", 0.1667, 0.8333, 0.1788], ["C", 0.0, 0.0, 0.1788], ["C", 0.1667, 0.3333, 0.1788], ["C", 0.3333, 0.6667, 0.1788], ["C", 0.3333, 0.1667, 0.1788], ["C", 0.5, 0.5, 0.1788], ["C", 0.6667, 0.8333, 0.1788], ["C", 0.5, 1.0, 0.1788], ["C", 0.6667, 0.3333, 0.1788], ["C", 0.8333, 0.6667, 0.1788], ["C", 0.8333, 0.1667, 0.1788], ["Si", 1.0, 0.5, 0.2202], ["Si", 0.1667, 0.8333, 0.2202], ["Si", 0.0, 0.0, 0.2202], ["Si", 0.1667, 0.3333, 0.2202], ["Si", 0.3333, 0.6667, 0.2202], ["Si", 0.3333, 0.1667, 0.2202], ["Si", 0.5, 0.5, 0.2202], ["Si", 0.6667, 0.8333, 0.2202], ["Si", 0.5, 1.0, 0.2202], ["Si", 0.6667, 0.3333, 0.2202], ["Si", 0.8333, 0.6667, 0.2202], ["Si", 0.8333, 0.1667, 0.2202], ["C", 0.1667, 0.6667, 0.234], ["C", 0.3333, 0.0, 0.234], ["C", 0.1667, 0.1667, 0.234], ["C", 0.3333, 0.5, 0.234], ["C", 0.5, 0.8333, 0.234], ["C", 0.5, 0.3333, 0.234], ["C", 0.6667, 0.6667, 0.234], ["C", 0.8333, 0.0, 0.234], ["C", 0.6667, 0.1667, 0.234], ["C", 0.8333, 0.5, 0.234], ["C", 0.0, 0.8333, 0.234], ["C", 0.0, 0.3333, 0.234], ["H", 0.1667, 0.6667, 0.2574], ["H", 0.3333, 0.0, 0.2574], ["H", 0.1667, 0.1667, 0.2574], ["H", 0.3333, 0.5, 0.2574], ["H", 0.5, 0.8333, 0.2574], ["H", 0.5, 0.3333, 0.2574], ["H", 0.6667, 0.6667, 0.2574], ["H", 0.8333, 0.0, 0.2574], ["H", 0.6667, 0.1667, 0.2574], ["H", 0.8333, 0.5, 0.2574], ["H", 0.0, 0.8333, 0.2574], ["H", 0.0, 0.3333, 0.2574], ["O", 0.9791, 0.9804, 0.6335], ["O", 0.3699, 0.8662, 0.9125], ["N", 0.3171, 0.3128, 0.9118], ["Ta", 0.8178, 0.8301, 0.6562], ["O", 0.2943, 0.4826, 0.802], ["O", 0.6344, 0.8728, 0.904], ["Ta", 0.6605, 0.5096, 0.664], ["O", 0.7584, 0.7668, 0.7949], ["O", 0.1669, 0.8882, 0.7961], ["Ta", 0.1251, 0.177, 0.9291], ["O", 0.7402, 0.2773, 0.6806], ["Ta", 0.3049, 0.3092, 0.6641], ["O", 0.7474, 0.8462, 0.7355], ["O", 0.0007, 0.4942, 0.964], ["Ta", 0.7521, 0.7055, 0.7597], ["O", 0.0357, 0.0401, 0.8081], ["O", 0.9419, 0.1839, 0.6916], ["O", 0.8242, 0.1772, 0.9642], ["O", 0.3215, 0.4672, 0.689], ["Ta", 0.9124, 0.3096, 0.6668], ["O", 0.6826, 0.8585, 0.6342], ["O", 0.1303, 0.619, 0.7968], ["O", 0.9235, 0.6809, 0.7575], ["O", 0.0736, 0.7686, 0.6876], ["N", 0.0563, 0.0492, 0.7423], ["O", 0.8639, 0.6918, 0.9643], ["Ta", 0.5551, 0.3811, 0.725], ["O", 0.1787, 0.0054, 0.9193], ["Ta", 0.7957, 0.1776, 0.832], ["O", 0.302, 0.6739, 0.6353], ["N", 0.9724, 0.3365, 0.8242], ["N", 0.2349, 0.6895, 0.741], ["O", 0.1723, 0.3287, 0.6363], ["O", 0.491, 0.4845, 0.6366], ["O", 0.8011, 0.3558, 0.9116], ["N", 0.4914, 0.3206, 0.683], ["Ta", 0.6298, 0.6952, 0.8996], ["O", 0.1514, 0.305, 0.9636], ["Ta", 0.5214, 0.132, 0.672], ["Ta", 0.1534, 0.5048, 0.8269], ["N", 0.5575, 0.5263, 0.7564], ["N", 0.2147, 0.9277, 0.7416], ["N", 0.0018, 0.5008, 0.6391], ["O", 0.8428, 0.0402, 0.8456], ["O", 0.3416, 0.6828, 0.9645], ["N", 0.4852, 0.9865, 0.9616], ["O", 0.1089, 0.6303, 0.8535], ["O", 0.2205, 0.4254, 0.7451], ["O", 0.6503, 0.3368, 0.964], ["O", 0.7292, 0.5224, 0.7043], ["Ta", 0.6486, 0.3424, 0.8837], ["O", 0.6466, 0.84, 0.9642], ["O", 0.4978, 0.329, 0.8604], ["O", 0.8051, 0.5252, 0.8661], ["Ta", 0.1358, 0.9616, 0.7041], ["O", 0.8392, 0.776, 0.9078], ["Ta", 0.501, 0.3608, 0.9415], ["Ta", 0.3597, 0.0099, 0.9334], ["O", 0.53, 0.5891, 0.8669], ["O", 0.3302, 0.1845, 0.6349], ["O", 0.1847, 0.1515, 0.6863], ["O", 0.0196, 0.8632, 0.8557], ["N", 0.8218, 0.6674, 0.6375], ["O", 0.627, 0.4856, 0.9101], ["O", 0.044, 0.7091, 0.9101], ["Ta", 0.3546, 0.3849, 0.8722], ["O", 0.5613, 0.0332, 0.7049], ["O", 0.3591, 0.2847, 0.7366], ["O", 0.0288, 0.2894, 0.916], ["N", 0.0064, 0.004, 0.9588], ["O", 0.9262, 0.9171, 0.6914], ["Ta", 0.9901, 0.6847, 0.8717], ["O", 0.654, 0.6766, 0.6768], ["N", 0.325, 0.008, 0.6896], ["O", 0.5012, 0.1853, 0.9119], ["Ta", 0.9145, 0.3338, 0.9386], ["N", 0.8232, 0.1378, 0.7482], ["Ta", 0.648, 0.1167, 0.7579], ["Ta", 0.3619, 0.8888, 0.7192], ["O", 0.8481, 0.1861, 0.6341], ["O", 0.2111, 0.2105, 0.8515], ["Ta", 0.9905, 0.8341, 0.937], ["O", 0.6254, 0.2743, 0.7444], ["Ta", 0.1196, 0.7373, 0.7671], ["O", 0.468, 0.6284, 0.9228], ["O", 0.6702, 0.1337, 0.7996], ["O", 0.3472, 0.1709, 0.9635], ["Ta", 0.491, 0.8154, 0.9381], ["O", 0.017, 0.0763, 0.893], ["N", 0.5088, 0.0346, 0.6383], ["O", 0.3092, 0.231, 0.7894], ["O", 0.0582, 0.4864, 0.6922], ["Ta", 0.2277, 0.5454, 0.7132], ["Ta", 0.3537, 0.4084, 0.7695], ["Ta", 0.8942, 0.0425, 0.7239], ["O", 0.6976, 0.22, 0.8603], ["Ta", 0.0261, 0.0452, 0.8527], ["O", 0.2441, 0.473, 0.8606], ["Ta", 0.156, 0.0461, 0.7784], ["Ta", 0.1496, 0.6808, 0.6589], ["N", 0.4951, 0.4891, 0.9656], ["O", 0.1578, 0.8218, 0.6331], ["O", 0.6629, 0.3623, 0.6354], ["O", 0.1716, 0.8543, 0.9626], ["O", 0.3176, 0.7318, 0.689], ["O", 0.4839, 0.9335, 0.7552]]}, "structure_after_r2scan": {"lattice_angstrom": [[9.228, 5.328, 0.0], [-9.228, 5.328, 0.0], [0.0, 0.0, 45.728]], "sites_fractional": [["Si", 0.9996, 0.4983, 0.6007], ["Si", 0.1654, 0.8314, 0.5975], ["Si", 0.998, 0.9978, 0.5982], ["Si", 0.1668, 0.3314, 0.6003], ["Si", 0.3296, 0.6678, 0.5996], ["Si", 0.3327, 0.1665, 0.5989], ["Si", 0.4986, 0.4974, 0.6001], ["Si", 0.6664, 0.8366, 0.5986], ["Si", 0.5009, 0.0037, 0.6007], ["Si", 0.6655, 0.3356, 0.5997], ["Si", 0.8337, 0.6657, 0.5991], ["Si", 0.8348, 0.168, 0.5982], ["C", 0.1639, 0.6643, 0.5847], ["C", 0.3327, 0.0001, 0.5859], ["C", 0.1654, 0.1657, 0.5858], ["C", 0.3332, 0.5005, 0.5871], ["C", 0.4984, 0.8343, 0.5865], ["C", 0.4991, 0.333, 0.5852], ["C", 0.665, 0.6662, 0.5863], ["C", 0.8331, 0.0013, 0.5847], ["C", 0.6679, 0.1694, 0.586], ["C", 0.834, 0.4997, 0.5861], ["C", 0.9991, 0.8321, 0.585], ["C", 0.0025, 0.3344, 0.586], ["Si", 0.1657, 0.6655, 0.544], ["Si", 0.3334, 0.0001, 0.5444], ["Si", 0.1663, 0.1665, 0.5444], ["Si", 0.3333, 0.5, 0.5449], ["Si", 0.4995, 0.8336, 0.5447], ["Si", 0.4999, 0.3333, 0.5443], ["Si", 0.6659, 0.666, 0.5446], ["Si", 0.8333, 0.0004, 0.5439], ["Si", 0.6667, 0.1672, 0.5446], ["Si", 0.8338, 0.4999, 0.5446], ["Si", 0.9996, 0.8327, 0.544], ["Si", 0.0009, 0.334, 0.5445], ["C", 0.1667, 0.5, 0.5306], ["C", 0.3333, 0.8333, 0.5306], ["C", 0.1667, 1.0, 0.5306], ["C", 0.3333, 0.3333, 0.5306], ["C", 0.5, 0.6667, 0.5306], ["C", 0.5, 0.1667, 0.5306], ["C", 0.6667, 0.5, 0.5306], ["C", 0.8333, 0.8333, 0.5306], ["C", 0.6667, 1.0, 0.5306], ["C", 0.8333, 0.3333, 0.5306], ["C", 0.0, 0.6667, 0.5306], ["C", 0.0, 0.1667, 0.5306], ["Si", 0.1667, 0.5, 0.4892], ["Si", 0.3333, 0.8333, 0.4892], ["Si", 0.1667, 1.0, 0.4892], ["Si", 0.3333, 0.3333, 0.4892], ["Si", 0.5, 0.6667, 0.4892], ["Si", 0.5, 0.1667, 0.4892], ["Si", 0.6667, 0.5, 0.4892], ["Si", 0.8333, 0.8333, 0.4892], ["Si", 0.6667, 1.0, 0.4892], ["Si", 0.8333, 0.3333, 0.4892], ["Si", 0.0, 0.6667, 0.4892], ["Si", 0.0, 0.1667, 0.4892], ["C", 0.1667, 0.6667, 0.4754], ["C", 0.3333, 0.0, 0.4754], ["C", 0.1667, 0.1667, 0.4754], ["C", 0.3333, 0.5, 0.4754], ["C", 0.5, 0.8333, 0.4754], ["C", 0.5, 0.3333, 0.4754], ["C", 0.6667, 0.6667, 0.4754], ["C", 0.8333, 0.0, 0.4754], ["C", 0.6667, 0.1667, 0.4754], ["C", 0.8333, 0.5, 0.4754], ["C", 0.0, 0.8333, 0.4754], ["C", 0.0, 0.3333, 0.4754], ["Si", 0.1667, 0.6667, 0.4341], ["Si", 0.3333, 0.0, 0.4341], ["Si", 0.1667, 0.1667, 0.4341], ["Si", 0.3333, 0.5, 0.4341], ["Si", 0.5, 0.8333, 0.4341], ["Si", 0.5, 0.3333, 0.4341], ["Si", 0.6667, 0.6667, 0.4341], ["Si", 0.8333, 0.0, 0.4341], ["Si", 0.6667, 0.1667, 0.4341], ["Si", 0.8333, 0.5, 0.4341], ["Si", 0.0, 0.8333, 0.4341], ["Si", 0.0, 0.3333, 0.4341], ["C", 1.0, 0.5, 0.4205], ["C", 0.1667, 0.8333, 0.4205], ["C", 0.0, 0.0, 0.4205], ["C", 0.1667, 0.3333, 0.4205], ["C", 0.3333, 0.6667, 0.4205], ["C", 0.3333, 0.1667, 0.4205], ["C", 0.5, 0.5, 0.4205], ["C", 0.6667, 0.8333, 0.4205], ["C", 0.5, 1.0, 0.4205], ["C", 0.6667, 0.3333, 0.4205], ["C", 0.8333, 0.6667, 0.4205], ["C", 0.8333, 0.1667, 0.4205], ["Si", 1.0, 0.5, 0.379], ["Si", 0.1667, 0.8333, 0.379], ["Si", 0.0, 0.0, 0.379], ["Si", 0.1667, 0.3333, 0.379], ["Si", 0.3333, 0.6667, 0.379], ["Si", 0.3333, 0.1667, 0.379], ["Si", 0.5, 0.5, 0.379], ["Si", 0.6667, 0.8333, 0.379], ["Si", 0.5, 1.0, 0.379], ["Si", 0.6667, 0.3333, 0.379], ["Si", 0.8333, 0.6667, 0.379], ["Si", 0.8333, 0.1667, 0.379], ["C", 0.1667, 0.6667, 0.3652], ["C", 0.3333, 0.0, 0.3652], ["C", 0.1667, 0.1667, 0.3652], ["C", 0.3333, 0.5, 0.3652], ["C", 0.5, 0.8333, 0.3652], ["C", 0.5, 0.3333, 0.3652], ["C", 0.6667, 0.6667, 0.3652], ["C", 0.8333, 0.0, 0.3652], ["C", 0.6667, 0.1667, 0.3652], ["C", 0.8333, 0.5, 0.3652], ["C", 0.0, 0.8333, 0.3652], ["C", 0.0, 0.3333, 0.3652], ["H", 0.1667, 0.6667, 0.3418], ["H", 0.3333, 0.0, 0.3418], ["H", 0.1667, 0.1667, 0.3418], ["H", 0.3333, 0.5, 0.3418], ["H", 0.5, 0.8333, 0.3418], ["H", 0.5, 0.3333, 0.3418], ["H", 0.6667, 0.6667, 0.3418], ["H", 0.8333, 0.0, 0.3418], ["H", 0.6667, 0.1667, 0.3418], ["H", 0.8333, 0.5, 0.3418], ["H", 0.0, 0.8333, 0.3418], ["H", 0.0, 0.3333, 0.3418], ["Si", 0.0025, 0.5, 0.0006], ["Si", 0.1691, 0.8351, 0.9994], ["Si", 0.0013, 0.9999, 0.9973], ["Si", 0.1638, 0.3281, 0.9987], ["Si", 0.3345, 0.6665, 0.9998], ["Si", 0.3358, 0.1664, 0.0005], ["Si", 0.4987, 0.4993, 0.0018], ["Si", 0.6648, 0.8334, 0.0001], ["Si", 0.4994, 0.9963, 0.9997], ["Si", 0.6635, 0.333, 0.0005], ["Si", 0.8376, 0.6686, 0.0005], ["Si", 0.8308, 0.1659, 0.0009], ["C", 0.1676, 0.6678, 0.0131], ["C", 0.3345, 0.9997, 0.0136], ["C", 0.1672, 0.1647, 0.0126], ["C", 0.329, 0.4975, 0.0133], ["C", 0.4997, 0.8319, 0.0146], ["C", 0.499, 0.3319, 0.0153], ["C", 0.6693, 0.6684, 0.0133], ["C", 0.8347, 0.0001, 0.0124], ["C", 0.665, 0.1658, 0.0135], ["C", 0.8342, 0.4995, 0.0131], ["C", 0.0027, 0.8359, 0.0135], ["C", 0.9998, 0.3319, 0.0137], ["Si", 0.1669, 0.6671, 0.0548], ["Si", 0.3335, 0.9999, 0.055], ["Si", 0.1666, 0.1661, 0.0545], ["Si", 0.3317, 0.4991, 0.0548], ["Si", 0.4998, 0.833, 0.0552], ["Si", 0.4995, 0.3325, 0.0556], ["Si", 0.6673, 0.6672, 0.0549], ["Si", 0.834, 0.9998, 0.0545], ["Si", 0.6659, 0.1661, 0.055], ["Si", 0.8333, 0.4998, 0.0549], ["Si", 0.0008, 0.8345, 0.0548], ["Si", 0.0003, 0.3331, 0.055], ["C", 0.1667, 0.5, 0.0687], ["C", 0.3333, 0.8333, 0.0687], ["C", 0.1667, 1.0, 0.0687], ["C", 0.3333, 0.3333, 0.0687], ["C", 0.5, 0.6667, 0.0687], ["C", 0.5, 0.1667, 0.0687], ["C", 0.6667, 0.5, 0.0687], ["C", 0.8333, 0.8333, 0.0687], ["C", 0.6667, 1.0, 0.0687], ["C", 0.8333, 0.3333, 0.0687], ["C", 0.0, 0.6667, 0.0687], ["C", 0.0, 0.1667, 0.0687], ["Si", 0.1667, 0.5, 0.1101], ["Si", 0.3333, 0.8333, 0.1101], ["Si", 0.1667, 1.0, 0.1101], ["Si", 0.3333, 0.3333, 0.1101], ["Si", 0.5, 0.6667, 0.1101], ["Si", 0.5, 0.1667, 0.1101], ["Si", 0.6667, 0.5, 0.1101], ["Si", 0.8333, 0.8333, 0.1101], ["Si", 0.6667, 1.0, 0.1101], ["Si", 0.8333, 0.3333, 0.1101], ["Si", 0.0, 0.6667, 0.1101], ["Si", 0.0, 0.1667, 0.1101], ["C", 0.1667, 0.6667, 0.1239], ["C", 0.3333, 0.0, 0.1239], ["C", 0.1667, 0.1667, 0.1239], ["C", 0.3333, 0.5, 0.1239], ["C", 0.5, 0.8333, 0.1239], ["C", 0.5, 0.3333, 0.1239], ["C", 0.6667, 0.6667, 0.1239], ["C", 0.8333, 0.0, 0.1239], ["C", 0.6667, 0.1667, 0.1239], ["C", 0.8333, 0.5, 0.1239], ["C", 0.0, 0.8333, 0.1239], ["C", 0.0, 0.3333, 0.1239], ["Si", 0.1667, 0.6667, 0.1652], ["Si", 0.3333, 0.0, 0.1652], ["Si", 0.1667, 0.1667, 0.1652], ["Si", 0.3333, 0.5, 0.1652], ["Si", 0.5, 0.8333, 0.1652], ["Si", 0.5, 0.3333, 0.1652], ["Si", 0.6667, 0.6667, 0.1652], ["Si", 0.8333, 0.0, 0.1652], ["Si", 0.6667, 0.1667, 0.1652], ["Si", 0.8333, 0.5, 0.1652], ["Si", 0.0, 0.8333, 0.1652], ["Si", 0.0, 0.3333, 0.1652], ["C", 1.0, 0.5, 0.1788], ["C", 0.1667, 0.8333, 0.1788], ["C", 0.0, 0.0, 0.1788], ["C", 0.1667, 0.3333, 0.1788], ["C", 0.3333, 0.6667, 0.1788], ["C", 0.3333, 0.1667, 0.1788], ["C", 0.5, 0.5, 0.1788], ["C", 0.6667, 0.8333, 0.1788], ["C", 0.5, 1.0, 0.1788], ["C", 0.6667, 0.3333, 0.1788], ["C", 0.8333, 0.6667, 0.1788], ["C", 0.8333, 0.1667, 0.1788], ["Si", 1.0, 0.5, 0.2202], ["Si", 0.1667, 0.8333, 0.2202], ["Si", 0.0, 0.0, 0.2202], ["Si", 0.1667, 0.3333, 0.2202], ["Si", 0.3333, 0.6667, 0.2202], ["Si", 0.3333, 0.1667, 0.2202], ["Si", 0.5, 0.5, 0.2202], ["Si", 0.6667, 0.8333, 0.2202], ["Si", 0.5, 1.0, 0.2202], ["Si", 0.6667, 0.3333, 0.2202], ["Si", 0.8333, 0.6667, 0.2202], ["Si", 0.8333, 0.1667, 0.2202], ["C", 0.1667, 0.6667, 0.234], ["C", 0.3333, 0.0, 0.234], ["C", 0.1667, 0.1667, 0.234], ["C", 0.3333, 0.5, 0.234], ["C", 0.5, 0.8333, 0.234], ["C", 0.5, 0.3333, 0.234], ["C", 0.6667, 0.6667, 0.234], ["C", 0.8333, 0.0, 0.234], ["C", 0.6667, 0.1667, 0.234], ["C", 0.8333, 0.5, 0.234], ["C", 0.0, 0.8333, 0.234], ["C", 0.0, 0.3333, 0.234], ["H", 0.1667, 0.6667, 0.2574], ["H", 0.3333, 0.0, 0.2574], ["H", 0.1667, 0.1667, 0.2574], ["H", 0.3333, 0.5, 0.2574], ["H", 0.5, 0.8333, 0.2574], ["H", 0.5, 0.3333, 0.2574], ["H", 0.6667, 0.6667, 0.2574], ["H", 0.8333, 0.0, 0.2574], ["H", 0.6667, 0.1667, 0.2574], ["H", 0.8333, 0.5, 0.2574], ["H", 0.0, 0.8333, 0.2574], ["H", 0.0, 0.3333, 0.2574], ["O", 0.9797, 0.9755, 0.6336], ["O", 0.3758, 0.8609, 0.9127], ["N", 0.3221, 0.3008, 0.9115], ["Ta", 0.8198, 0.8265, 0.6564], ["O", 0.3043, 0.4682, 0.8017], ["O", 0.6366, 0.8602, 0.904], ["Ta", 0.6634, 0.5053, 0.6638], ["O", 0.7623, 0.7484, 0.794], ["O", 0.1935, 0.8785, 0.7954], ["Ta", 0.127, 0.1646, 0.9279], ["O", 0.7472, 0.2727, 0.6807], ["Ta", 0.3086, 0.3004, 0.6637], ["O", 0.7539, 0.8373, 0.7356], ["O", 0.0099, 0.4927, 0.9644], ["Ta", 0.7632, 0.6943, 0.7585], ["O", 0.0498, 0.0176, 0.8079], ["O", 0.9419, 0.172, 0.692], ["O", 0.8275, 0.1739, 0.9644], ["O", 0.3328, 0.4629, 0.6886], ["Ta", 0.9186, 0.302, 0.6668], ["O", 0.6836, 0.852, 0.6344], ["O", 0.1278, 0.5955, 0.7966], ["O", 0.9347, 0.6686, 0.7576], ["O", 0.0838, 0.7615, 0.6885], ["N", 0.0635, 0.0392, 0.743], ["O", 0.8661, 0.6866, 0.9647], ["Ta", 0.5662, 0.3692, 0.7246], ["O", 0.1823, 0.9954, 0.9196], ["Ta", 0.8075, 0.1597, 0.8351], ["O", 0.3065, 0.6709, 0.635], ["N", 0.9857, 0.3171, 0.8262], ["N", 0.2522, 0.6864, 0.7411], ["O", 0.1744, 0.3234, 0.6367], ["O", 0.4942, 0.4795, 0.6367], ["O", 0.8144, 0.3498, 0.9153], ["N", 0.4968, 0.3158, 0.683], ["Ta", 0.633, 0.6811, 0.8997], ["O", 0.1375, 0.3021, 0.9627], ["Ta", 0.5295, 0.1256, 0.6704], ["Ta", 0.1646, 0.4893, 0.8268], ["N", 0.5676, 0.5145, 0.7553], ["N", 0.2221, 0.9189, 0.7414], ["N", 0.0055, 0.4948, 0.6395], ["O", 0.8527, 0.0171, 0.8457], ["O", 0.345, 0.6765, 0.9642], ["N", 0.4868, 0.9788, 0.9621], ["O", 0.1282, 0.6161, 0.8544], ["O", 0.2331, 0.4186, 0.7445], ["O", 0.6469, 0.3308, 0.9649], ["O", 0.7359, 0.5168, 0.7042], ["Ta", 0.6635, 0.3297, 0.8859], ["O", 0.6509, 0.8375, 0.9644], ["O", 0.5155, 0.316, 0.8614], ["O", 0.8211, 0.5095, 0.8678], ["Ta", 0.1431, 0.9544, 0.7042], ["O", 0.8418, 0.7659, 0.9087], ["Ta", 0.504, 0.3558, 0.9422], ["Ta", 0.3638, 0.0022, 0.9339], ["O", 0.538, 0.575, 0.8669], ["O", 0.3328, 0.1784, 0.6347], ["O", 0.1894, 0.1465, 0.6868], ["O", 0.0297, 0.8438, 0.8558], ["N", 0.8231, 0.6642, 0.6375], ["O", 0.6331, 0.476, 0.9108], ["O", 0.0527, 0.7021, 0.9107], ["Ta", 0.366, 0.3666, 0.8716], ["O", 0.5654, 0.0126, 0.6999], ["O", 0.3693, 0.27, 0.737], ["O", 0.0326, 0.2718, 0.9132], ["N", 0.0111, 0.998, 0.9586], ["O", 0.9354, 0.9089, 0.6917], ["Ta", 0.0062, 0.6692, 0.872], ["O", 0.6588, 0.6719, 0.6774], ["N", 0.3339, 0.006, 0.6896], ["O", 0.5102, 0.1773, 0.9134], ["Ta", 0.9381, 0.3288, 0.9398], ["N", 0.8324, 0.1275, 0.7497], ["Ta", 0.6631, 0.1146, 0.7616], ["Ta", 0.3743, 0.8848, 0.718], ["O", 0.8502, 0.1809, 0.6341], ["O", 0.2255, 0.1898, 0.8515], ["Ta", 0.9942, 0.824, 0.9372], ["O", 0.6402, 0.2662, 0.745], ["Ta", 0.131, 0.7241, 0.7673], ["O", 0.472, 0.6192, 0.9232], ["O", 0.6816, 0.1212, 0.803], ["O", 0.3466, 0.1662, 0.9634], ["Ta", 0.4968, 0.8084, 0.9379], ["O", 0.0268, 0.0604, 0.8922], ["N", 0.51, 0.0252, 0.6374], ["O", 0.3188, 0.2191, 0.7896], ["O", 0.0664, 0.4743, 0.6927], ["Ta", 0.2395, 0.5383, 0.7125], ["Ta", 0.3638, 0.3958, 0.7687], ["Ta", 0.9017, 0.033, 0.7245], ["O", 0.7143, 0.2058, 0.8641], ["Ta", 0.0381, 0.026, 0.8516], ["O", 0.2542, 0.4521, 0.8601], ["Ta", 0.1737, 0.0334, 0.7775], ["Ta", 0.1559, 0.6745, 0.6584], ["N", 0.4943, 0.4832, 0.9656], ["O", 0.1572, 0.8141, 0.6334], ["O", 0.6635, 0.3539, 0.6355], ["O", 0.1743, 0.8477, 0.963], ["O", 0.3244, 0.724, 0.6888], ["O", 0.5004, 0.9387, 0.7535]]}, "definitions": "The barrier for holes is the channel's valence edge less the insulator's, and that for electrons is the insulator's conduction edge less the channel's. By our own rule, the glass's valence edge passes over one filled level for every 20 anions, which in oxides usually puts it 0.2 to 0.7 eV under the highest, and with nitrogen can put it further. Its conduction edge passes over up to as many empty levels that are spread over fewer than ten atoms.", "run_times": ["r²SCAN and HSE06 on the channel's crystal (8 atoms): 8 s on 16 vCPUs (Intel Xeon).", "melt, quench and vibrations of the glass with PET-MAD, 6 runs (98 atoms): 875 to 1,927 s each on 4 vCPUs (AMD EPYC, Intel Xeon).", "r²SCAN relaxation of the glass in the DFT code, 6 runs (98 atoms): 231 to 606 s each on 16 vCPUs (AMD EPYC, Intel Xeon).", "levels of the glass in the DFT code, once with HSE06 and twice with dielectric-dependent PBE0, 6 runs (98 atoms): 158 to 317 s each on 16 vCPUs (AMD EPYC).", "melt and quench of the insulator on the channel with PET-MAD, 10 runs (274 atoms): 662 to 1,821 s each on 16 vCPUs (AMD EPYC, Intel Xeon).", "r²SCAN relaxation of the stack in the DFT code, 10 runs (370 atoms): 206 to 547 s each on 16 vCPUs (AMD EPYC, Intel Xeon)."]}